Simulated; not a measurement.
{"formula": "BaVS3", "space_group": "Cc", "property": "piezoelectric response", "method": {"name": "r²SCAN, from the Berry phases and stresses of strained cells, the Born charges and the vibrations at Γ, at 0 K, with those charges from Berry phases, and with the electronic permittivity in HSE06, in its magnetic order and averaged over that order's domains", "program": "dft", "known_error": "In our tests of r²SCAN on three crystals like wurtzite, d₃₃ was 2 to 20% from the measured one, and a soft crystal's coefficients, or those whose electrons' and atoms' parts largely cancel, can be much further off; none of those tests was on a magnet."}, "notes": ["Perturbation theory here doesn't take r²SCAN with spin, so the electronic permittivity, on which k² and g rest in part, is HSE06's. In our tests HSE06's electronic permittivity was 5% below the measured one in MnO, and 7 to 25% below PBEsol+U's in four oxides.", "The coefficients are the independent ones of one structural domain, in Voigt's notation, with x along a and y in the plane of a and b. e is for a held strain, and d for a free crystal. Both change sign in the inverted crystal.", "The remaining notes are on the crystal's structure and ground state.", "r²SCAN can choose the wrong magnetic order, or give one to a crystal that really has none."], "caution": "The crystal's structure or ground state is in some doubt; see the notes after the results.", "structure": {"cell": {"a": 6.882, "b": 11.819, "c": 5.922, "beta": 99.84}, "sites": [["Ba", "4a", 0, 0.1703, 0], ["V", "4a", 0.0161, 0.457, 0.6855], ["S", "4a", 0.017, 0.2975, 0.5146], ["S", "4a", 0.2461, 0.4381, 0.0302], ["S", "4a", 0.2834, 0.0593, 0.4337]], "relaxed_in": "r²SCAN", "starting_structure": "a calculated one from the Materials Project"}, "values": {"largest_longitudinal_e_C_per_m2": 0.51, "largest_longitudinal_d_pC_per_N": 15.5, "largest_shear_d_pC_per_N": 21.2, "size_of_hydrostatic_d_pC_per_N": 8.7, "largest_longitudinal_g_mV_m_per_N": 109, "largest_thickness_coupling_k2_percent": 3.8, "largest_shear_thickness_coupling_k2_percent": 3.8, "largest_clamped_film_e31f_C_per_m2": 0.4, "largest_harvesting_figure_GPa": 1.3, "e_C_per_m2": {"e11": -0.44, "e12": -0.12, "e13": -0.01, "e15": 0.16, "e24": -0.14, "e26": 0.0, "e31": 0.2, "e32": 0.1, "e33": -0.29, "e35": 0.06}, "d_pC_per_N": {"d11": -11.8, "d12": 3.6, "d13": -0.5, "d15": 18.3, "d24": -7.3, "d26": 0.1, "d31": 3.0, "d32": 1.6, "d33": -4.2, "d35": 5.0}, "elastic_constants_GPa": {"C11": 58.0, "C12": 28.7, "C13": 15.6, "C22": 55.8, "C23": 20.8, "C33": 97.4, "C44": 18.6, "C55": 13.8, "C66": 24.9, "C15": 8.1, "C25": 1.8, "C35": 7.9, "C46": 0.8}}, "ground_state": {"method": "r²SCAN", "program": "dft", "energy_above_hull_meV_per_atom": 6, "magnetic_order": "ferromagnetic"}, "notes_on_the_results": {"notes": ["The longitudinal e is largest in size along (x, y, z) = (−0.97, 0.00, 0.25), at +0.51 C/m². Of that, −0.11 comes from the electrons with the atoms held, and +0.62 from the atoms' shifts, to which the vibration at 75 cm⁻¹ (65% Ba, 22% S and 13% V, by kinetic energy) gives +0.40.", "A plate's most nearly longitudinal thickness vibration has a coupling k² of up to 3.8%, with the plate's normal along (x, y, z) = (−0.91, 0.00, 0.41). Along it, the static permittivity with the cell held is 15.4, and the stiffness against stretching is 43 GPa. A shear thickness vibration's k² is up to 3.8%, with the normal along (x, y, z) = (−0.72, 0.00, 0.69). Its motion is along (x, y, z) = (0.95, 0.00, 0.32), with an e of 0.38 C/m² in size and a stiffness at zero field of 26.3 GPa. The static permittivity along that normal is 15.8.", "In a film that its substrate holds in the plane, the transverse coefficient e₃₁,f, which is the charge on its faces for a stretch in the plane, is up to 0.40 C/m² in size, with the film's normal along (x, y, z) = (0.90, 0.00, 0.43). With that normal, e₃₁,f is −0.40 C/m² for a stretch along (x, y, z) = (−0.43, 0.00, 0.90), against +0.03 for one across that. Of the −0.40, +0.06 comes from the electrons with the atoms held, and −0.46 from the atoms' shifts, to which the vibration at 111 cm⁻¹ (65% S, 24% Ba and 10% V, by kinetic energy) gives −0.27. The harvesting figure e₃₁,f²/ε is up to 1.3 GPa, with the normal along (x, y, z) = (0.89, 0.00, 0.45), where the film's relative permittivity is 13.5.", "In size, the largest longitudinal d is 15.5 pC/N, along (x, y, z) = (−0.95, 0.00, 0.32). The largest voltage coefficient g of a plate with electrodes on its faces, which is d over the free crystal's permittivity, both along its normal, is 109 mV m/N, along (x, y, z) = (−0.96, 0.00, 0.30). The largest shear coefficient of any cut is 21.2 pC/N in size, with the field along (x, y, z) = (0.98, 0.00, 0.20), and the shear in a plane that contains the field. The hydrostatic coefficient, which is the polarisation that an equal pressure on all sides gives, is 8.7 pC/N in size.", "For comparison, the crystal was relaxed again and calculated wholly in PBEsol, with a U of 2.4 eV on V. Its volume there is 8.3% smaller. Its gap on the k-mesh is then 0.48 eV. That gives a largest longitudinal e of 0.62 C/m² and d of 14.7 pC/N, though a small error in the forces would change that d by more than a quarter. That relaxation, and any run in PBEsol with phonons or Berry phases, count in this record's times, but not in its values.", "The remaining notes are on the crystal's structure and ground state.", "The crystal's relaxation began in space group C222_1 with 10 atoms in the primitive cell, and didn't keep that symmetry.", "Without a U, the gap in r²SCAN of a compound with moments on an open d shell can be several times too narrow."]}, "run_times": {"this_property": ["r²SCAN finite-difference Γ-point phonons with their ground state (10 atoms, 210 k-points, spin-polarised): 22 min on 16 vCPUs (Intel Xeon).", "r²SCAN single point with Berry-phase polarisation, 74 runs (10 atoms, spin-polarised): from 32 s (252 k-points) to 2.3 min (392 k-points) on 16 vCPUs (Intel Xeon), summing to 71 min.", "HSE06 single point (10 atoms, 36 k-points, spin-polarised): 65 s on 16 vCPUs (Intel Xeon).", "HSE06 DFPT permittivity and Born charges with their ground state (10 atoms, 36 k-points, further k-points of its own for the field's response, spin-polarised): 11 min on 32 vCPUs (Intel Xeon).", "PBEsol+U single point, 4 runs (20 atoms, spin-polarised): from 15 s (12 k-points, light settings) to 42 s (24 k-points) on 4 vCPUs (AMD EPYC), summing to 1.8 min.", "PBEsol+U single point, 2 runs (spin-polarised): 20 s (10 atoms, 210 k-points) and 40 s (20 atoms, 96 k-points) on 16 vCPUs (AMD EPYC).", "PBEsol+U search for the lowest filling of the orbitals, 2 runs (20 atoms, spin-polarised, light settings): 27 s (12 k-points) and 53 s (8 k-points) on 4 vCPUs (AMD EPYC).", "PBEsol+U relaxation, 2 runs (20 atoms, spin-polarised): 41 s (60 k-points, 3 steps) and 43 s (24 k-points, 11 steps) on 16 vCPUs (AMD EPYC).", "PBEsol+U single point with band energies, 2 runs (10 atoms, 210 k-points, spin-polarised): 22 s (bands at 24 k-points) and 42 s (bands at 315 k-points) on 16 vCPUs (AMD EPYC).", "PBEsol+U DFPT Γ-point phonons, permittivity and Born charges with their ground state (10 atoms, 210 k-points, further k-points of its own for the field's response, spin-polarised): 9.9 min on 16 vCPUs (Intel Xeon).", "PBEsol+U single point with Berry-phase polarisation, 13 runs (10 atoms, 392 k-points, spin-polarised): 44 to 88 s each on 16 vCPUs (Intel Xeon), summing to 13 min.", "Together these used 38 vCPU-hours."]}}